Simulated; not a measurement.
{"formula": "NaCl", "space_group": "Fm-3m", "property": "sound speeds, the Debye temperature, and rough estimates of the thermal conductivity", "method": {"name": "Christoffel's equation for sound, starting from the crystal as relaxed in LDA", "program": "dft", "run_in": "LDA", "by_quantity": ["Debye temperature, longitudinal speed of sound, transverse speed of sound: LDA, from the elastic constants"], "in_general": "The elastic constants, from strained cells in the ground state's own method, give the speeds and the Debye temperature. Cahill's model gives the conductivity of a glass, and Slack's formula a rough one for the crystal, with no scattering calculated and the anharmonicity guessed from Poisson's ratio. In our test on 51 measured crystals, with r²SCAN's elastic constants, Slack's was typically off by a factor of 2.6, either way. The ground state's own program gives the stresses. Our own scripts fit the elastic constants to them, and apply the published formulas."}, "structure": {"cell": {"a": 5.463}, "sites": [["Na", "4a", 0, 0, 0], ["Cl", "4b", 0.5, 0.5, 0.5]], "relaxed_in": "LDA", "starting_structure": "a measured one from the Crystallography Open Database"}, "values": {"longitudinal_sound_speed_of_a_polycrystal_in_km/s": 4.85, "shear_sound_speed_of_a_polycrystal_in_km/s": 2.74, "Debye_mean_of_the_sound_speeds_in_km/s": 3.0, "highest_sound_speed_in_any_direction_in_km/s": 5.44, "lowest_sound_speed_in_any_direction_in_km/s": 2.33, "acoustic_impedance_of_a_polycrystal_in_MRayl": 11.6, "Debye_temperature_from_the_elastic_constants_in_K": 327, "least_lattice_thermal_conductivity_at_300_K_by_Cahill's_model_in_W/(m_K)": 0.71, "lattice_thermal_conductivity_at_300_K_by_Slack's_formula_in_W/(m_K)": 7.5}, "notes_on_the_results": {"notes": ["Sound, from the elastic constants by the DFT code's LDA: in a polycrystal 4.85 km/s lengthwise and 2.74 in shear, from a bulk modulus of 32.2 GPa, a shear modulus of 17.9 GPa and a density of 2.38 g/cm³. Its acoustic impedance is 11.6 MRayl.", "The three waves' speeds in km/s are 5.44, 2.33 and 2.33 along a. Over all directions they range from 2.33 to 5.44.", "Debye temperature: 327 K, from a mean speed of 3.00 km/s, which is over the single crystal's directions and weights the slowest waves most.", "Cahill's model gives 0.71 W/(m K) at 300 K for the conductivity that its lattice would have as a glass, which is roughly the least that it could have.", "Slack's formula gives 7.5 W/(m K) at 300 K, for 2 atoms in the primitive cell and a Grüneisen parameter of 1.58, which is only guessed from Poisson's ratio, 0.27. No scattering of phonons was calculated."]}, "run_times": {"this_calculation": ["LDA relaxation in a fixed cell for the elastic constants, 2 runs (2 atoms, 432 k-points, 1 step): 1 s each on 4 vCPUs (Intel Xeon)."]}}